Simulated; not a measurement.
{"formula": "KSeCN", "space_group": "P2_1/c", "property": "band gap under pressure", "method": {"name": "r²SCAN+rVV10, from cells of slightly less and more volume with the shape and atoms relaxed, at 0 K", "program": "dft", "known_error": "In our tests of r²SCAN on nine mostly stiff crystals without moments, the gap's dE/d ln V was on average 1.0 eV from the measured one and its dE/dP 7 meV per GPa, though a soft crystal's error per GPa can be many times that."}, "notes": ["The remaining notes are on the crystal's structure and ground state.", "The gap in r²SCAN+rVV10 is typically 20 to 30% too narrow, by our tests."], "caution": "Some of these results are doubtful; see the notes after them.", "structure": {"cell": {"a": 4.46, "b": 7.535, "c": 11.351, "beta": 102.85}, "sites": [["K", "4e", 0.1232, 0.2003, 0.4039], ["C", "4e", 0.3447, 0.7153, 0.3807], ["N", "4e", 0.2536, 0.6673, 0.9312], ["Se", "4e", 0.4863, 0.5393, 0.3024]], "relaxed_in": "r²SCAN+rVV10", "starting_structure": "a calculated one from the Materials Project"}, "values": {"gap_slope_with_pressure_meV_per_GPa": null, "gap_slope_with_log_volume_eV": null, "least_direct_gap_slope_with_log_volume_eV": null, "hydrostatic_bulk_modulus_GPa": 12.9}, "ground_state": {"method": "r²SCAN+rVV10", "program": "dft", "energy_above_hull_meV_per_atom": 153, "band_gap_eV": 4.35, "magnetic_order": "none"}, "notes_on_the_results": {"notes": ["With 2% less and more volume (steps of 0.02 in ln V), and the shape and atoms relaxed, the pressure changes by +0.28 and −0.24 GPa, which is a bulk modulus of 12.9 GPa. Each 1% of volume changes a by 0.19%, b by 0.22% and c by 0.51%, and the angles too.", "The r²SCAN+rVV10 gap changes by +31 meV when squeezed and by −40 meV when stretched. Those make no single slope. The squeezed side alone gives a dE/d ln V of −1.55 eV and the stretched side −1.99, and neither counts as a result.", "The least direct gap changes by +31 meV when squeezed and by −40 meV when stretched. Those make no single slope. The squeezed side alone gives a dE/d ln V of −1.55 eV and the stretched side −1.99, and neither counts as a result."]}, "run_times": {"this_property": ["r²SCAN+rVV10 relaxation in a fixed cell, 7 runs (16 atoms, 120 k-points): from 17 s (3 steps) to 26 s (4 steps) on 16 vCPUs (AMD EPYC), summing to 2.5 min.", "r²SCAN+rVV10 single point with band energies, 3 runs (16 atoms, 30 k-points, bands at 46 k-points): 9 s each on 16 vCPUs (AMD EPYC), summing to 27 s.", "Together these used 47 vCPU-minutes."]}}